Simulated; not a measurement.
{"formula": "Ba3Rh(CN)3", "space_group": "P6_3/m", "property": "surface energy and band edges", "of": {"face": "(1 1 -2 0)", "termination": "N (out of BaN), with Ba at 0.52 Å, CN at 1.18 Å, Ba (out of BaN) at 1.62 Å and BaCN at 1.96 Å beneath it as cut"}, "method": {"name": "r²SCAN on a slab, with HSE06 for the band edges that are marked so", "program": "dft", "known_error": "In our tests on ten faces, ionisation energies were on average 0.4 eV off in HSE06 and 0.8 in r²SCAN, and up to 1.1 and 1.7 too low (MgO), and seven faces' affinities 0.3 and 0.4 eV off on average, and up to 0.9 and 1.2; the surface energy is untested."}, "notes": ["The cut isn't flat, but goes round some atoms.", "The cut breaks 8.6 Ba–C (3.00 to 3.15 Å) and 8.6 Ba–N (2.76 to 3.20 Å) bonds per nm², for the two new faces together.", "The slab is bare and stoichiometric. A learned potential (PET-OMat) chose its cut and starting positions, from which r²SCAN relaxed it, with its middle held. A reconstruction may have been missed."], "values": {"surface_energy_J_per_m2": 0.53, "ionisation_energy_eV": 1.87, "electron_affinity_eV": 1.32, "ionisation_energy_hse06_eV": 2.02, "electron_affinity_hse06_eV": 1.06, "gap_at_face_eV": 0.55, "tensile_surface_stress_averaged_over_directions_N_per_m": 0.6, "outer_atoms_move_out_from_slab_middle_A": {"N": 0.0}}, "structure": {"cell": {"a": 9.269, "c": 5.818}, "sites": [["Ba", "6h", 0.3755, 0.0688, 0.25], ["Rh", "2c", "1/3", "2/3", 0.25], ["C", "6h", 0.1458, 0.698, 0.25], ["N", "6h", 0.0286, 0.7244, 0.25]], "relaxed_in": "r²SCAN", "starting_structure": "a calculated one from the Materials Project", "slab": {"atoms": 100, "thickness_A": 23.2, "surface_cell": {"a": 5.82, "b": 16.05, "gamma": 90.0}}}, "ground_state": {"method": "r²SCAN", "program": "dft", "energy_above_hull_meV_per_atom": 0, "magnetic_order": "none"}, "notes_on_the_results": {"notes": ["The band edges in HSE06 rest on its gap for the crystal, of 0.97 eV. In our tests on eight semiconductors of Ru or Ir, HSE06's gaps were 0.3 eV wider than measured on average, and r²SCAN's were the nearer in six.", "The remaining notes are on the crystal's structure and ground state.", "At its size, the gap in r²SCAN is typically 20 to 40% too narrow, by our tests, and can be under half the real one."]}, "run_times": {"this_property": ["The learned potential PET-OMat, first guess at the structure, which DFT may not use (20 atoms): 11 s on 4 vCPUs (AMD EPYC).", "The learned potential PET-OMat, screening and relaxations of candidate slabs, 4 runs: from 2.1 min (at most 128 atoms, 1 face) to 14 min (at most 128 atoms, 14 faces) on 16 vCPUs (AMD EPYC), summing to 27 min.", "r²SCAN relaxation in a fixed cell, 7 runs (cell with vacuum): from 17 s (40 atoms, 9 k-points, 7 steps) to 1.9 min (100 atoms, 8 k-points, 6 steps) on 16 vCPUs (AMD EPYC), summing to 5.3 min.", "r²SCAN single point, 9 runs: from 10 s (40 atoms, 9 k-points, cell with vacuum) to 59 s (100 atoms, 10 k-points, cell with vacuum) on 16 vCPUs (AMD EPYC), summing to 4.3 min.", "r²SCAN single point, 3 runs: from 27 s (20 atoms, 100 k-points) to 28 s (40 atoms, 6 k-points, cell with vacuum) on 4 vCPUs (AMD EPYC), summing to 82 s.", "r²SCAN single point with band energies, 3 runs (cell with vacuum): from 50 s (60 atoms, 36 k-points, bands at 6 k-points) to 2.4 min (100 atoms, 10 k-points, bands at 18 k-points) on 16 vCPUs (AMD EPYC), summing to 4.2 min.", "r²SCAN single point with band energies, 2 runs (20 atoms, bands at 1 k-point): 13 s (45 k-points) and 15 s (80 k-points) on 4 vCPUs (AMD EPYC).", "HSE06 single point with band energies (20 atoms, 45 k-points, bands at 2 k-points): 44 s on 16 vCPUs (AMD EPYC).", "HSE06 single point, 4 runs: from 1.8 min (20 atoms, 45 k-points) to 19 min (60 atoms, 3 k-points, cell with vacuum) on 16 vCPUs (AMD EPYC), summing to 44 min.", "Together these used 23 vCPU-hours.", "These runs were for 3 cuts of its faces together."]}}